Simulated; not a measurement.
{"formula": "Ti3SiN4", "space_group": "Pm-3m", "property": "surface energy and work function", "of": {"face": "(1 1 1)", "terminations": ["N (out of 4 N), with Ti3Si at 1.22 Å beneath it as cut", "3 N (out of 4 N), with Ti3Si at 1.22 Å beneath it as cut"]}, "method": {"name": "r²SCAN on a slab", "program": "dft", "known_error": "In our r²SCAN tests on four faces of Fe and Ni, work functions were 0.25 to 1.0 eV too low, and Fe's mean surface energy matched measurement; other magnets' are untested."}, "notes": ["The slab was started in the crystal's magnetic order, and no other was tried at the face.", "The surface stress is rough: in our test on one face of a metal, it went from 0.8 to 1.9 N/m with the mesh and the thickness.", "The cut shares one plane's atoms unevenly between the two sides, and a face that ends in a whole plane can have very different values.", "The cut breaks 29.1 Ti–N (2.11 Å), 19.4 Ti–Si (2.99 Å), 19.4 Ti–Ti (2.99 Å) and 9.7 Si–N (2.11 Å) bonds per nm², for the two new faces together.", "The slab's two sides differ, so its energy and stress are their means, and any pair of numbers is in the order of the terminations.", "The slab is bare and stoichiometric. A learned potential (PET-OMat) chose its cut and starting positions, from which r²SCAN relaxed it, with its middle held. A reconstruction may have been missed, and no other thickness was tried."], "caution": "Some of these results are doubtful; see the notes after them.", "values": {"mean_surface_energy_J_per_m2": null, "work_function_eV": [4.61, 4.72], "mean_tensile_surface_stress_averaged_over_directions_N_per_m": 2.8, "outer_atoms_move_out_from_slab_middle_A": [{"N": -0.24}, {"N": -0.23}]}, "structure": {"cell": {"a": 4.228}, "sites": [["Ti", "3c", 0, 0.5, 0.5], ["Si", "1a", 0, 0, 0], ["N", "1b", 0.5, 0.5, 0.5], ["N", "3d", 0.5, 0, 0]], "relaxed_in": "r²SCAN", "starting_structure": "an ordered model of a disordered alloy, made by putting other elements into a structure from the Materials Project or the Crystallography Open Database and relaxing it with the learned potential PET-OMat", "slab": {"atoms": 48, "thickness_A": 14.6, "surface_cell": {"a": 5.98, "b": 5.98, "gamma": 120.0}}}, "ground_state": {"method": "r²SCAN", "program": "dft", "energy_above_hull_meV_per_atom": 467, "magnetic_order": "antiferromagnetic", "kind_of_order_is_decided_in_this_method": false}, "notes_on_the_results": {"notes": ["Relaxed in a learned potential, the crystal would itself distort in this face's cell. That may have lowered the surface energy by up to 0.55 J/m², so it isn't given as a value. The slab's free planes may have distorted too, so its other values are less sure.", "Relaxing moves Si atoms by up to 1.1 Å, so the values are of a face that has rearranged, and may no longer end as it was cut.", "The atoms of so soft a crystal can stay where the learned potential left them, with forces under the limit, so the outer atoms' moves are unsure.", "The remaining notes are on the crystal's structure and ground state.", "The magnetic order is undecided, since the lowest states are too close to rank with confidence. Only some starts reach its moments, and DFT often gives such a metal moments that the real one lacks, so this one's may not be real."]}, "run_times": {"this_property": ["The learned potential PET-OMat, first guess at the structure, which DFT may not use (16 atoms): 9 s on 4 vCPUs (AMD EPYC).", "The learned potential PET-OMat, screening and relaxations of candidate slabs, 4 runs: from 1.9 min (at most 96 atoms, 1 face) to 2.9 min (at most 96 atoms, 5 faces) on 16 vCPUs (Intel Xeon), summing to 9.6 min.", "r²SCAN relaxation in a fixed cell, 5 runs (48 atoms, 49 k-points, spin-polarised, cell with vacuum): from 88 s (7 steps) to 4.1 min (6 steps) on 16 vCPUs (AMD EPYC), summing to 13 min.", "r²SCAN single point, 6 runs: from 14 s (16 atoms, 1,600 k-points) to 2.1 min (48 atoms, 100 k-points, spin-polarised, cell with vacuum) on 16 vCPUs (AMD EPYC), summing to 6.3 min.", "r²SCAN single point (16 atoms, 1,400 k-points): 68 s on 4 vCPUs (AMD EPYC).", "r²SCAN relaxation in a fixed cell, unfinished (96 atoms, 25 k-points, spin-polarised, cell with vacuum): 10 h on 16 vCPUs (AMD EPYC).", "Together these used 172 vCPU-hours.", "These runs were for 4 cuts of its faces together."]}}